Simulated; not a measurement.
{"formula": "NiIrVS4", "space_group": "Imma", "property": "orbital make-up of the electronic states", "method": {"name": "r²SCAN, with Löwdin's projections of the states", "program": "our DFT code", "known_error": "In our tests on 61 crystals, our DFT code and VASP agreed within 0.05 eV on a centre and 1 point on a share nine times in ten, but another choice of orbitals often changes a share by 10 to 60% of itself, and typically moves a centre by 0.1 eV, or by 0.3 for an early metal's d and 0.7 for a metal's p."}, "notes": ["Our DFT code projects the states on free atoms' orbitals, made orthogonal by Löwdin's method, and our own script averages over energy, so counts and shares are approximate.", "A shell's centre is the mean energy of the middle 80% of its filled states, over all its element's atoms, and its marks are the means around their 10% and 90% points. Its count includes its share of the bonds, so a formally empty shell has one too.", "Energies are from the Fermi level, and states are counted down to −12 eV, or −17 for V 3d and S 3p. A shell may have gaps between its marks, so its centre is a mean and needn't be a level. Weight in a distant band can pull a mark far out, and the centre too.", "Densities of states are of both spins, and are converged to about 5%, except beside narrow peaks and in dips. Those at the Fermi level are averaged over about 0.1 eV, so beside a steep edge they take in its tail.", "The rest of the states lies in shells that aren't named, such as most elements' outer s, or in no orbital, as between the atoms. Most metals' empty p shells aren't projected on, so their neighbours' counts and shares take in part of that weight.", "These states are calculated without spin–orbit coupling, which would split Ir 5d.", "The remaining notes are on the crystal's structure and ground state.", "Without a U, r²SCAN can turn an insulating sulfide or selenide with moments into a metal, as r²SCAN did GaV₄S₈ in our tests, though most such metals had no gap in HSE06 either.", "r²SCAN can give a metal moments that are too large, or that the real one lacks, and can choose the wrong order."], "structure": {"cell": {"a": 6.699, "b": 7.196, "c": 9.661}, "sites": [["Ni", "4e", 0, 0.25, 0.6355], ["Ir", "4a", 0, 0, 0], ["V", "4c", 0.25, 0.25, 0.25], ["S", "8h", 0, 0.0129, 0.2466], ["S", "8i", 0.2343, 0.25, 0.0002]], "relaxed_in": "r²SCAN", "starting_structure": "a calculated one from the Alexandria database"}, "values": {"filled_shells": {"Ni 3d": {"electrons_per_atom": 8.6, "centre_eV": -2.11, "lower_mark_eV": -4.5, "upper_mark_eV": -0.6}, "Ir 5d": {"electrons_per_atom": 7.5, "centre_eV": -3.1, "lower_mark_eV": -6.0, "upper_mark_eV": -0.8}, "V 3d": {"electrons_per_atom": 3.7, "centre_eV": -2.04, "lower_mark_eV": -6.1, "upper_mark_eV": -0.3}, "S 3p": {"electrons_per_atom": 4.6, "centre_eV": -4.19, "lower_mark_eV": -6.4, "upper_mark_eV": -1.3}}, "states_at_the_fermi_level_per_eV_per_atom": 0.53, "mean_states_per_eV_per_atom_in_ranges_from_the_fermi_level": {"−1.5 to 0 eV": 0.86, "−0.3 to 0 eV": 0.73, "0 to 0.3 eV": 0.43, "0 to 1.5 eV": 0.32}, "shares_at_the_fermi_level_percent": {"S 3p": 31, "Ni 3d": 27, "V 3d": 19, "Ir 5d": 17, "the rest": 5}, "states_at_the_fermi_level_per_eV_per_atom_of_its_element": {"Ni 3d": 1.02, "Ir 5d": 0.63, "V 3d": 0.72, "S 3p": 0.29}}, "ground_state": {"method": "r²SCAN", "program": "our DFT code", "energy_above_hull_meV_per_atom": 30, "magnetic_order": "ferrimagnetic"}, "notes_on_the_results": {"notes": ["Within 1.5 eV of the Fermi level the density of states, per eV and atom and averaged over about 0.1 eV, is highest (1.22) at −1.45 eV. It stays above half of that from −2.98 to −0.03 eV, which reaches beyond those 1.5 eV. Within 1.5 eV of the Fermi level it is lowest (0.091) at +1.20 eV."]}, "run_times": {"this_property": ["Our DFT code, r²SCAN single point with density of states (14 atoms, 7×7×7 k-mesh, 12×12×12 k-mesh for the density of states, spin-polarised): 83 s on 16 vCPUs (AMD EPYC)."]}}